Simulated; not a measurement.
{"formula": "YbTcIrSi2", "space_group": "I-4m2", "property": "band gap", "method": {"name": "HSE06, without phonons or spin–orbit coupling", "program": "dft", "known_error": "In our tests HSE06 closed several narrow gaps, of up to 0.3 eV, and an optical one of 0.75 eV. A zero can also be false where the real crystal has a lower symmetry."}, "notes": ["The remaining notes are on the crystal's structure and ground state.", "r²SCAN binds trivalent Yb too weakly, by about 0.6 eV for each Yb atom beyond its usual error, and divalent YbCl₂ by 0.4, in our tests against measurement. It also puts Yb's filled 4f levels too high, which narrows the gap of a compound of divalent Yb or closes it."], "caution": "Some of these results are doubtful; see the notes after them.", "structure": {"cell": {"a": 4.183, "c": 9.605}, "sites": [["Yb", "2a", 0, 0, 0], ["Tc", "2c", 0, 0.5, 0.25], ["Ir", "2d", 0, 0.5, 0.75], ["Si", "4e", 0, 0, 0.3694]], "relaxed_in": "r²SCAN", "starting_structure": "a calculated one from the Open Quantum Materials Database"}, "values": {"band_gap_eV": 0.0}, "ground_state": {"method": "r²SCAN", "program": "dft", "energy_above_hull_meV_per_atom": 0, "band_gap_eV": 0.0, "band_gap_with_spin_orbit_eV": 0.0, "magnetic_order": "antiferromagnetic", "kind_of_order_is_decided_in_this_method": false}, "notes_on_the_results": {"notes": ["The moments change markedly in HSE06: one on Yb is 0.00 μB, against 0.30 μB in r²SCAN.", "The remaining notes are on the crystal's structure and ground state.", "The magnetic order is undecided, since the lowest states are too close to rank with confidence. DFT often gives a metal weak moments that the real one lacks, so this one's may not be real.", "Spin–orbit coupling takes the ground state's density of states at the Fermi level from 1.06 to 1.62 per eV per atom. So large a change may come from a sharp peak, and is then unreliable.", "Spin–orbit coupling takes the ground state's largest spin moment from 0.30 to 0.19 μB."]}, "run_times": {"this_property": ["HSE06 single point with band energies (10 atoms, 100 k-points, bands at 12 k-points, spin-polarised): 15 min on 16 vCPUs (Intel Xeon)."]}}